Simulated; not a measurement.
{"formula": "SrSc2S4", "space_group": "Cmcm", "property": "elastic stiffness", "method": {"name": "r²SCAN, from the stresses under strains of about 1% with the atoms relaxed, at 0 K", "program": "dft", "known_error": "In our tests of r²SCAN on semiconductors and insulators without moments, the bulk modulus was typically 6% from the measured one (167 crystals), and the shear modulus 4%, mostly too high (57)."}, "notes": ["The constants are the independent ones, in Voigt's notation, with x along a and y in the plane of a and b.", "The first three moduli are a polycrystal's, as Hill's means of Reuss's and Voigt's bounds, and they give the sound speeds and the Debye temperature. The hydrostatic bulk modulus is a single crystal's, in the limit of zero pressure. The minimum conductivity is Cahill's estimate of what vibrations alone would carry in the same solid fully disordered, at high temperature, and isn't the crystal's.", "An elastically stable crystal can still have unstable vibrations.", "The remaining notes are on the crystal's structure and ground state.", "The gap in r²SCAN is typically 20 to 30% too narrow, by our tests."], "values": {"bulk_modulus_GPa": 74.9, "shear_modulus_GPa": 41.7, "young_modulus_GPa": 106, "poisson_ratio": 0.27, "elastically_stable": true, "elastic_constants_GPa": {"C11": 148, "C12": 44.9, "C13": 41.4, "C22": 117, "C23": 57.9, "C33": 121, "C44": 36.4, "C55": 41.4, "C66": 54.9}, "density_g_per_cm3": 3.34, "hydrostatic_bulk_modulus_GPa": 74.8, "bulk_modulus_bounds_GPa": [74.8, 74.9], "shear_modulus_bounds_GPa": [40.8, 42.7], "universal_anisotropy_index": 0.23, "bulk_over_shear_modulus": 1.79, "young_moduli_along_x_y_z_GPa": [127, 85.0, 89.3], "linear_compressibilities_along_x_y_z_per_TPa": [4.04, 4.67, 4.66], "longitudinal_sound_speed_km_per_s": 6.25, "transverse_sound_speed_km_per_s": 3.54, "mean_sound_speed_km_per_s": 3.93, "debye_temperature_K": 420, "minimum_lattice_thermal_conductivity_W_per_m_K": 0.95}, "structure": {"cell": {"a": 3.808, "b": 12.4, "c": 12.893}, "sites": [["Sr", "4c", 0, 0.1107, 0.25], ["Sc", "8f", 0, 0.3651, 0.0673], ["S", "4a", 0, 0, 0], ["S", "4c", 0, 0.4343, 0.25], ["S", "8f", 0, 0.2678, 0.61]], "relaxed_in": "r²SCAN", "starting_structure": "a calculated one from the Alexandria database"}, "ground_state": {"method": "r²SCAN", "program": "dft", "energy_above_hull_meV_per_atom": 27, "magnetic_order": "none"}, "notes_on_the_results": {"notes": ["The remaining notes are on the crystal's structure and ground state.", "The crystal lies 27 meV per atom above another structure of this formula, a measured one (COD 2106989) in space group Pnma."]}, "run_times": {"this_property": ["r²SCAN relaxation in a fixed cell for the elastic constants, 7 runs (14 atoms, 80 k-points): from 8 s (2 steps) to 16 s (5 steps) on 16 vCPUs (AMD EPYC), summing to 91 s."]}}